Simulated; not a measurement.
{"formula": "Y2RhGa3", "space_group": "Cm", "property": "Bader charges", "method": {"name": "r²SCAN, with Bader's analysis of the density", "program": "our DFT code", "known_error": "In our tests on over 100 crystals, our DFT code's and VASP's mean charges of an element differed by 0.01 e in the median, and by about 0.3 e at most, in perchlorates, where our DFT code's match a calculation with all the electrons."}, "notes": ["Sites are numbered by element in the order of the structure's list, and are given only where an element's atoms differ by 0.05 e or more.", "A Bader charge is not an oxidation state: in a salt it's usually smaller, and in an alloy it also counts how the atoms share the space.", "Our own script averages the atoms' charges, and gives any maximum of the density on a bond between two like atoms of a non-metal or metalloid to those atoms.", "Electrons between the atoms, as in an electride, count as an atom's unless the density has a maximum there."], "structure": {"cell": {"a": 10.394, "b": 4.277, "c": 7.095, "beta": 131.55}, "sites": [["Y", "2a", 0, 0, 0], ["Y", "2a", 0.094, 0, 0.6014], ["Rh", "2a", 0.3865, 0, 0.6016], ["Ga", "2a", 0.3807, 0, 0.2087], ["Ga", "2a", 0.7029, 0, 0.0015], ["Ga", "2a", 0.7162, 0, 0.4158]], "relaxed_in": "r²SCAN", "starting_structure": "a calculated one from the Alexandria database"}, "values": {"mean_charges_e": {"Y": 1.65, "Rh": -1.49, "Ga": -0.6}, "charges_of_unlike_sites_e": {"Ga1": -0.68, "Ga2": -0.72, "Ga3": -0.41}, "mean_basin_volumes_Å3": {"Y": 15.9, "Rh": 24.6, "Ga": 20.6}}, "ground_state": {"method": "r²SCAN", "program": "our DFT code", "energy_above_hull_meV_per_atom": 37, "magnetic_order": "none"}, "run_times": {"this_property": ["Our DFT code, r²SCAN single point with Bader charges (6 atoms, 768 k-points): 48 s on 4 vCPUs (AMD EPYC)."]}}